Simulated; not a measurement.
{"formula": "MgMnV(PO4)2F2", "space_group": "P-1", "property": "phonon spectrum", "method": {"name": "harmonic phonons by finite displacements in r²SCAN+U", "program": "The DFT code for the forces and phonopy 4.13 for the interpolation, with our own scripts for the force constants and sums", "known_error": "In our tests of r²SCAN on magnetic insulators, mostly with a U, the highest optical frequency at Γ, without any longitudinal shift, was typically 1% from the measured one and at worst 35% (17 crystals), and the entropy, which lacks the spins' part, up to 22% too low (4)."}, "notes": ["The force constants are from frozen waves at 8 distinct wavevectors, on a superlattice that is at least 10 Å across.", "The LO–TO splitting is from Born charges and ε∞ found by perturbation theory with PBEsol+U, on the crystal as relaxed in PBEsol+U, with a U of 3.9 eV on Mn and 2.4 eV on V, so the longitudinal modes and the highest frequency are less sure than the rest.", "The optical frequencies at Γ are without the shift of the longitudinal modes.", "The sums over the modes are given whether or not the crystal survives to each temperature, and leave out anharmonicity, thermal expansion and the spins' part.", "An instability between the calculated wavevectors could be missed, as could a weak one to a uniform strain.", "The Debye temperature is that of a Debye spectrum with the same mean frequency, and can lie far from the usual one, which rests on the sound waves.", "The dispersion's lines are in the reciprocal axes of the conventional cell, and run from Γ up to the wave that doubles the primitive cell. A point with * is interpolated, which is least sure for the lowest branches, and can make a real mode imaginary. At ζ = 0 the longitudinal modes have their shift for that direction.", "Wavevectors q are in the reciprocal axes of the conventional cell.", "The remaining notes are on the crystal's structure and ground state.", "In our tests on oxides, the gap in r²SCAN with a U missed measured ones by 0.5 eV on average, and was about as often too wide as too narrow.", "r²SCAN+U can choose the wrong magnetic order, or give one to a crystal that really has none."], "values": {"has_imaginary_modes": false, "highest_frequency_cm-1": 1180, "optical_frequencies_at_gamma_cm-1": [98, 100, 114, 133, 145, 146, 176, 227, 233, 248, 256, 275, 283, 290, 299, 309, 329, 334, 340, 368, 379, 395, 415, 445, 460, 464, 478, 493, 546, 553, 584, 587, 615, 654, 873, 901, 1024, 1026, 1038, 1051, 1074, 1077], "highest_longitudinal_frequency_at_gamma_cm-1": 1180, "frequencies_at_zone_boundary_cm-1": {"q = (1/2, 0, 1/2)": [48, 57, 101, 112, 124, 140, 142, 161, 183, 209, 224, 224, 245, 257, 270, 284, 285, 297, 304, 335, 345, 364, 366, 370, 393, 431, 456, 462, 474, 482, 504, 542, 554, 570, 600, 618, 658, 884, 901, 1018, 1029, 1036, 1053, 1091, 1163], "q = (0, 1/2, 1/2)": [57, 79, 95, 125, 130, 154, 163, 166, 186, 209, 222, 234, 244, 257, 259, 282, 288, 306, 309, 330, 342, 357, 368, 381, 384, 398, 442, 461, 472, 480, 490, 536, 557, 567, 610, 643, 656, 890, 943, 1021, 1029, 1047, 1065, 1077, 1131], "q = (0, 1/2, 0)": [65, 94, 111, 113, 130, 151, 152, 168, 192, 192, 215, 232, 247, 250, 272, 278, 281, 292, 321, 330, 342, 358, 373, 386, 388, 399, 452, 454, 465, 487, 507, 526, 560, 572, 602, 633, 660, 895, 957, 1023, 1025, 1037, 1067, 1073, 1133], "q = (1/2, 0, 0)": [75, 97, 103, 107, 107, 131, 139, 167, 186, 213, 233, 237, 247, 265, 267, 283, 296, 305, 319, 325, 339, 354, 372, 375, 386, 394, 440, 471, 480, 489, 499, 517, 574, 597, 599, 618, 648, 866, 903, 1019, 1020, 1028, 1065, 1100, 1133], "q = (0, 0, 1/2)": [80, 86, 104, 107, 120, 127, 130, 131, 156, 160, 186, 224, 244, 256, 271, 282, 288, 317, 324, 339, 347, 350, 382, 389, 396, 405, 464, 468, 472, 487, 504, 530, 563, 579, 590, 609, 662, 899, 902, 1020, 1034, 1049, 1064, 1079, 1097], "q = (1/2, 1/2, 0)": [91, 103, 132, 143, 149, 156, 168, 186, 217, 218, 235, 246, 247, 253, 265, 284, 300, 307, 315, 322, 324, 352, 354, 375, 379, 409, 431, 454, 475, 502, 504, 537, 561, 575, 600, 617, 654, 880, 941, 1018, 1020, 1026, 1084, 1116, 1120], "q = (1/2, 1/2, 1/2)": [107, 107, 126, 143, 150, 155, 177, 200, 200, 222, 225, 229, 234, 261, 265, 278, 284, 292, 303, 322, 336, 365, 371, 383, 392, 412, 418, 456, 464, 495, 517, 524, 573, 586, 588, 623, 652, 873, 944, 1019, 1022, 1033, 1094, 1100, 1119]}, "dispersion_cm-1": {"(ζ, 0, 0)": {"ζ = 0": [0, 0, 0, 98, 101, 114, 133, 145, 146, 178, 227, 238, 248, 256, 276, 283, 293, 309, 313, 329, 334, 343, 369, 395, 401, 423, 445, 460, 467, 493, 520, 546, 553, 587, 590, 615, 656, 873, 901, 1024, 1026, 1048, 1051, 1074, 1149], "ζ = 1/4*": [50, 70, 88, 99, 107, 128, 134, 164, 168, 187, 227, 238, 246, 261, 269, 284, 290, 301, 322, 327, 339, 351, 367, 389, 397, 403, 446, 459, 482, 493, 499, 530, 568, 584, 601, 618, 652, 869, 902, 1017, 1023, 1041, 1061, 1086, 1142], "ζ = 1/2": [75, 97, 103, 107, 107, 131, 139, 167, 186, 213, 233, 237, 247, 265, 267, 283, 296, 305, 319, 325, 339, 354, 372, 375, 386, 394, 440, 471, 480, 489, 499, 517, 574, 597, 599, 618, 648, 866, 903, 1019, 1020, 1028, 1065, 1100, 1133]}, "(0, ζ, 0)": {"ζ = 0": [0, 0, 0, 98, 106, 114, 133, 145, 146, 176, 227, 234, 248, 256, 283, 290, 294, 299, 309, 331, 334, 357, 379, 395, 401, 443, 445, 460, 466, 484, 539, 547, 553, 587, 588, 615, 654, 901, 919, 1024, 1033, 1051, 1074, 1074, 1145], "ζ = 1/4*": [56, 73, 80, 107, 114, 132, 141, 169, 185, 191, 206, 222, 240, 260, 262, 280, 296, 308, 312, 331, 335, 360, 374, 390, 395, 419, 454, 458, 464, 486, 520, 535, 557, 577, 594, 631, 657, 898, 937, 1025, 1032, 1041, 1070, 1073, 1140], "ζ = 1/2": [65, 94, 111, 113, 130, 151, 152, 168, 192, 192, 215, 232, 247, 250, 272, 278, 281, 292, 321, 330, 342, 358, 373, 386, 388, 399, 452, 454, 465, 487, 507, 526, 560, 572, 602, 633, 660, 895, 957, 1023, 1025, 1037, 1067, 1073, 1133]}, "(0, 0, ζ)": {"ζ = 0": [0, 0, 0, 98, 105, 114, 133, 145, 146, 175, 227, 243, 251, 256, 277, 283, 291, 302, 309, 334, 337, 361, 369, 395, 403, 427, 445, 460, 469, 492, 526, 549, 553, 584, 587, 615, 655, 901, 904, 1024, 1028, 1051, 1068, 1074, 1119], "ζ = 1/4*": [57, 58, 82, 90, 106, 119, 133, 143, 150, 164, 221, 231, 243, 257, 273, 280, 288, 305, 325, 336, 345, 360, 361, 395, 403, 415, 452, 467, 468, 489, 517, 538, 560, 580, 590, 611, 659, 901, 902, 1022, 1030, 1051, 1066, 1076, 1109], "ζ = 1/2": [80, 86, 104, 107, 120, 127, 130, 131, 156, 160, 186, 224, 244, 256, 271, 282, 288, 317, 324, 339, 347, 350, 382, 389, 396, 405, 464, 468, 472, 487, 504, 530, 563, 579, 590, 609, 662, 899, 902, 1020, 1034, 1049, 1064, 1079, 1097]}}, "density_of_states": {"bin_width_cm-1": 100, "percent_of_modes": [5, 16, 18, 17, 12, 10, 5, 0, 2, 2, 11, 2]}, "mean_frequency_cm-1": 454, "mean_frequency_by_element_cm-1": {"Mg": 342, "Mn": 207, "V": 324, "P": 634, "O": 506, "F": 311}, "debye_temperature_of_the_mean_frequency_K": 872, "widest_gap_cm-1": 196, "branch_groups": [{"branches": 37, "range_cm-1": [0, 667], "kinetic_energy_percent": {"O": 50, "F": 16, "P": 10}}, {"branches": 2, "range_cm-1": [863, 992], "kinetic_energy_percent": {"O": 67, "P": 32}}, {"branches": 6, "range_cm-1": [1009, 1180], "kinetic_energy_percent": {"O": 72, "P": 27}}], "zero_point_energy_meV_per_atom": 84.5, "vibrational_free_energy_meV_per_atom": {"50 K": 84, "100 K": 83, "200 K": 76, "298 K": 62, "600 K": -13, "1000 K": -165}, "vibrational_entropy_J_per_K_mol_atoms": {"50 K": 0.9, "100 K": 3.7, "200 K": 10.5, "298 K": 16.5, "600 K": 30.3, "1000 K": 42.1}, "isochoric_heat_capacity_J_per_K_mol_atoms": {"50 K": 2.1, "100 K": 6.5, "200 K": 13.2, "298 K": 17.1, "600 K": 22.0, "1000 K": 23.7}, "isochoric_specific_heat_at_298_K_J_per_g_K": 0.715, "mean_on_site_force_constant_N_per_m": {"Mg": 194, "Mn": 189, "V": 402, "P": 957, "O": 340, "F": 125}, "rms_displacement_along_one_axis_at_298_K_Å": {"Mg": 0.082, "Mn": 0.091, "V": 0.07, "P": 0.068, "O": 0.096, "F": 0.095}, "rms_displacement_along_one_axis_at_0_K_Å": {"Mg": 0.051, "Mn": 0.046, "V": 0.038, "P": 0.039, "O": 0.059, "F": 0.059}, "rms_displacement_by_axis_at_298_K_Å": {"Mg": {"a": 0.083, "b": 0.064, "c": 0.094}, "Mn": {"a": 0.092, "b": 0.061, "c": 0.104}, "V": {"a": 0.082, "b": 0.062, "c": 0.065}, "P": {"a": 0.065, "b": 0.065, "c": 0.069}, "O": {"a": 0.093, "b": 0.086, "c": 0.101}, "F": {"a": 0.109, "b": 0.093, "c": 0.091}}}, "structure": {"cell": {"a": 5.205, "b": 5.374, "c": 7.269, "alpha": 69.09, "beta": 70.59, "gamma": 89.32}, "sites": [["Mg", "1a", 0, 0, 0], ["Mn", "1c", 0, 0.5, 0], ["V", "1f", 0.5, 0, 0.5], ["P", "2i", 0.389, 0.6331, 0.2519], ["O", "2i", 0.1764, 0.6901, 0.1443], ["O", "2i", 0.318, 0.2816, 0.9099], ["O", "2i", 0.3466, 0.3351, 0.3884], ["O", "2i", 0.346, 0.8175, 0.3823], ["F", "2i", 0.1693, 0.8909, 0.7505]], "relaxed_in": "r²SCAN+U (U = 1.7 eV on Mn and 1 eV on V)", "starting_structure": "a calculated one from the Materials Project"}, "ground_state": {"method": "r²SCAN+U", "program": "dft", "energy_above_hull_meV_per_atom": 50, "magnetic_order": "antiferromagnetic"}, "notes_on_the_results": {"notes": ["The zone's boundary is listed only where a wave doubles the cell. The softest mode there has 32% of its kinetic energy on O, 25% on Mn, 21% on V and 11% on F.", "The forces are those of its calculated antiferromagnetic order at 0 K."]}, "run_times": {"this_property": ["r²SCAN+U single point, 228 runs (spin-polarised): from 44 s (30 atoms, 192 k-points) to 4.8 min (60 atoms, 96 k-points) on 16 vCPUs, summing to 7.6 h.", "PBEsol+U single point, 4 runs (30 atoms, spin-polarised): from 9 s (30 k-points) to 33 s (144 k-points) on 16 vCPUs, summing to 83 s.", "PBEsol+U search for the lowest filling of the orbitals (30 atoms, 8 k-points, spin-polarised, light settings): 88 s on 4 vCPUs (AMD EPYC).", "PBEsol+U relaxation (30 atoms, 60 k-points, spin-polarised, 6 steps): 38 s on 16 vCPUs (AMD EPYC).", "PBEsol+U single point with band energies, 3 runs (30 atoms, 105 k-points, spin-polarised): from 24 s (bands at 15 k-points) to 73 s (bands at 226 k-points) on 16 vCPUs, summing to 2.1 min.", "PBEsol+U DFPT permittivity and Born charges with their ground state (30 atoms, 72 k-points, further k-points of its own for the field's response, spin-polarised): 1.9 min on 16 vCPUs (AMD EPYC).", "phonopy, phonon spectrum and thermal properties from given force constants (15 atoms): 9 s on 4 vCPUs (AMD EPYC).", "phonopy, phonon density of states from given force constants (15 atoms): 5 s on 4 vCPUs (AMD EPYC).", "phonopy, phonon dispersion from given force constants (15 atoms): 2 s on 4 vCPUs (AMD EPYC).", "Together these used 123 vCPU-hours."]}}